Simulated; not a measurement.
{"formula": "SrInGa", "space_group": "C2/m", "property": "plasma frequency and Fermi velocity", "method": {"name": "r²SCAN", "program": "The DFT code and BoltzTraP2 26.3.1", "known_error": "In our tests on 28 metals, its plasma frequencies missed the measured ones by 13% in the median and were mostly too high, most of all in the magnets Fe and FeSn, at 1.7 and 2.6 times the measured."}, "notes": ["BoltzTraP2 interpolated the bands from 2684 irreducible k-points. The sums over the Fermi surface are at 300 K, without spin–orbit coupling. The plasma frequency is Drude's, unscreened. All electrons are taken to have one mean free path λ, which isn't calculated. Correlations that make electrons heavier are left out."], "values": {"plasma_frequency_eV": 2.8, "rms_fermi_velocity_1e5_m_per_s": 5.8, "resistivity_times_mean_free_path_1e-16_ohm_m2": 39.2, "lowest_plasma_frequency_eV": 2.26, "highest_plasma_frequency_eV": 3.29, "resistivity_times_mean_free_path_along_best_axis_1e-16_ohm_m2": 29.9, "resistivity_times_mean_free_path_along_worst_axis_1e-16_ohm_m2": 57.8}, "structure": {"cell": {"a": 11.446, "b": 4.885, "c": 7.968, "beta": 134.16}, "sites": [["Sr", "4i", 0.0478, 0, 0.2992], ["In", "4i", 0.3309, 0, 0.9021], ["Ga", "4i", 0.349, 0, 0.29]], "relaxed_in": "r²SCAN", "starting_structure": "a calculated one from the Alexandria database"}, "ground_state": {"method": "r²SCAN", "program": "dft", "energy_above_hull_meV_per_atom": 55, "magnetic_order": "none"}, "notes_on_the_results": {"notes": ["The plasma frequency is 3.29 eV along b, 2.76 at 3° from the normal to the bc plane and 2.26 at 3° from c, with a root mean square of 2.80. On their own k-mesh, these sums have 0.24 states per eV and atom at the Fermi level.", "The resistivity times λ is 29.9 × 10⁻¹⁶ Ω m² along b, 38.9 normal to the bc plane and 57.8 along c, with a harmonic mean of 39.2."]}, "run_times": {"this_property": ["r²SCAN single point with band energies, 7 runs (6 atoms, 288 k-points): from 9 s (bands at 143 k-points) to 29 s (bands at 2,684 k-points) on 16 vCPUs (AMD EPYC), summing to 1.9 min.", "BoltzTraP2, band interpolation and Boltzmann transport, 4 runs (6 atoms, 4 bands): from 4 s (143 irreducible k-points) to 39 s (2,684 irreducible k-points) on 4 vCPUs (AMD EPYC), summing to 55 s.", "Together these used 35 vCPU-minutes."]}}